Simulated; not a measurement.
{"formula": "MnPS3", "space_group": "C2/m", "property": "magnetocrystalline anisotropy and orbital moments", "method": {"name": "r²SCAN with spin–orbit coupling, in the projected form, by second variation", "program": "dft", "known_error": "On insulators with first-row d³ or high-spin d⁵ ions in our tests, it missed the measured anisotropy by up to 0.35 meV per magnetic atom. On eight of those in the DFT code, second variation missed by up to 0.13 meV, which was half of that crystal's measured value, and gave the wrong sign for one with a tiny anisotropy. r²SCAN has no unique form for spins that can tilt. On 60 random magnets with small cells, in the DFT code but with older PAW data and coarser k-meshes, the spin–orbit part in its multicollinear form, which we trust less, differed from the projected form's by a median of 21%, and had the other sign for 6. In the projected form, second variation came within 10% of self-consistent runs for 56 of the 58 of those that had both."}, "notes": ["The anisotropy is for 0 K, and includes the dipolar energy. We haven't tested the orbital moments against measurements.", "The remaining notes are on the crystal's structure and ground state.", "Without a U, the gap in r²SCAN+rVV10 of a compound with moments on an open d shell can be several times too narrow.", "r²SCAN+rVV10 can choose the wrong magnetic order, or give one to a crystal that really has none."], "caution": "Some of these results are doubtful; see the notes after them.", "structure": {"cell": {"a": 6.03, "b": 10.449, "c": 6.781, "beta": 107.02}, "sites": [["Mn", "4g", 0, 0.1673, 0], ["P", "4i", 0.4438, 0, 0.8305], ["S", "4i", 0.2558, 0, 0.248], ["S", "8j", 0.2449, 0.3373, 0.2497]], "relaxed_in": "r²SCAN+rVV10", "starting_structure": "a calculated one from the Materials Project"}, "values": {"anisotropy_constant_MJ_per_m3": 0.0032, "anisotropy_energy_meV_per_magnetic_atom": 0.002, "easy_axis": "[0.52 0 1]", "hard_axis": "[1 0 −0.18]", "direction_is_clear_of_the_known_error": false, "orbital_moments_μB": {"spins along [0.52 0 1]": {"Mn": 0.005}, "spins along b": {"Mn": 0.006}}}, "ground_state": {"method": "r²SCAN+rVV10", "program": "dft", "energy_above_hull_meV_per_atom": 0, "magnetic_order": "antiferromagnetic"}, "notes_on_the_results": {"notes": ["In the calculated order, spins are opposed in all of the Mn–Mn pairs at 3.47 Å and in all at 3.50 Å. The real crystal's pattern can be another.", "Spin–orbit coupling is added to the collinear state by second variation. In r²SCAN the spin moments within atomic spheres are Mn ±4.34 μB. Without spin–orbit coupling, and on a rough k-mesh, the gap is about 2.0 eV.", "The easiest direction comes out as [0.52 0 1]. Spins along b cost 0.0020 meV per magnetic atom more, and along [1 0 −0.18], the hardest, 0.0048. The barrier between the first two is K = 0.0032 MJ/m³, to within about 0.0069 from the k-points and their smearing. K is too near its error, so which direction is easier isn't settled.", "In meV per magnetic atom, the energy along b less that along [0.52 0 1] is made of −0.042 from spin–orbit coupling in second variation and +0.044 from the dipolar fields between the atoms (without a sample's shape). Half the change in each element's spin–orbit energy is Mn −0.017, P −0.001, S −0.023. That splits what two elements cause together equally between them, and would add up to the first part if second order were exact.", "Orbital moments are means over a site's atoms, projected on orthogonalised (Löwdin) atomic orbitals, in second variation, and positive where parallel to the atom's spin.", "The dipolar part is summed over the spin density of the run without spin–orbit coupling. It leaves out each atom's field on itself, taking an atom to be all the points that lie nearest to it. With touching spheres as the atoms, it would be +0.042 meV per magnetic atom, in place of +0.044.", "In its projected form, r²SCAN sees the spin density only along the direction that is being tested, so a tilt of the spins away from that direction has no exchange field.", "The finest k-mesh has 384 points, with a smearing of 0.05 eV. The directions are compared by their free energies at that smearing. The PAW data and the cutoff, of 528 eV, are the defaults of the DFT code."]}, "run_times": {"this_property": ["r²SCAN single point (10 atoms, 48 k-points, spin-polarised): 13 s on 4 vCPUs (Intel Xeon).", "NumPy and SciPy, dipolar sum over the spin density: 6 s on 4 vCPUs (Intel Xeon).", "r²SCAN single point with force-theorem magnetic anisotropy, continued from the converged state (10 atoms, 48 k-points, 384-point k-mesh for the non-self-consistent bands, spin-polarised): 2.2 min on 4 vCPUs (Intel Xeon).", "Together these used 9.9 vCPU-minutes."]}}